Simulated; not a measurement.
{"material": "Al0.67Sc0.33N with Be on 2.08% of the cation sites and O on 2.08% of the anion sites, stress-free", "series": ["Wurtzites with 1 Be on cation sites and 1 O on anion sites, in a cell of 48 formula units, stress-free: the host changes", "Al0.67Sc0.33N with 1 X on cation sites and 1 O on anion sites, in a cell of 48 formula units, stress-free: the element X changes", "Al0.67Sc0.33N with n Be on cation sites and n O on anion sites, in a cell of 48 formula units, stress-free: the number n changes"], "method": "Plane-wave PAW DFT in our DFT code, with static nuclei, in a neutral periodic cell of 48 formula units, Al31Sc16BeN47O. Structures were searched with the learned potential PET-MAD, which also proposed the steps, and relaxed on r²SCAN+rVV10's forces at the k-point (¼, ¼, ¼). Values in r²SCAN, PBEsol and LDA are each relaxed again in that functional, on its own lattice, and HSE06's are single points on the r²SCAN+rVV10 structures. Energies, gaps and charges are taken on four k-points that include Γ, after a search for lower electronic states, which also tries spin in the main method, and in the others if the gap is narrow. A gap is between the last filled and the first empty level there, a defect's included. The smooth cutoff is centred at 570 eV, or 510 eV in HSE06. The cell's size and c/a are free, and it keeps its hexagonal shape. The cations are in one fixed quasi-random arrangement. Coordinations are Hoppe's effective ones, with their weighted bond lengths. The dopants' and vacancies' sites aren't searched again in the reversed state, so it can differ in energy. Uniform reversal is a climbing elastic band on which the columns of atoms along c are held in step. The atoms are otherwise free. A barrier is its top over the starting state. That top wasn't tested for a second unstable direction, so a lower way may lie beside it. The polarisation is half the charge that a reversal moves along c, by Berry phases. Those phases, and the images' and the reversed state's energies, are at (¼, ¼, ¼). The steepest slope is the field along c at which the band's own path would run downhill throughout. Nothing is relaxed in a field, so it only estimates the intrinsic coercive field. Real films switch by nuclei and moving walls, at lower fields. The free path holds no atoms, and its barrier depends on the cell's size. It was searched with PET-MAD, on which its way between the saddles rests. The other methods have only the saddle that is highest in the main one.", "known_errors": ["The checks against measurements give mean differences, for r²SCAN+rVV10 unless another method is named. Our marks were set beforehand. A value's is in brackets, and changes between compositions or stresses have to be within 50% of their size, with 80% going the right way.", "The polarisation, against the remanent one of AlScN, AlBN, AlYN, AlGdN, GaScN and ZnMgO films: 7% off on 15 values (mark 10%); the changes are 37% off; 6 of 6 go the right way. This met our marks.", "The steepest slope of a uniform reversal's energy against its polarisation, in stress-free cells, against alloy films' coercive fields: 4.0 times as large on 9 values (mark 50%). This missed our marks. In clamped AlScN it's 6 times. Films switch by nuclei and moving walls.", "That slope's relative changes, against those of coercive fields: the changes are 39% off; 12 of 14 go the right way. This met our marks.", "Barriers have no measured values. Other dopants weren't checked, nor the effects of vacancies.", "VASP's r²SCAN+rVV10 differs by 1% on 6 barriers (of 228 meV per formula unit on average).", "In undoped crystals, on 24 barriers (of 409 meV per formula unit on average), the differences from the RPA are 3% for r²SCAN+rVV10, 4% for r²SCAN, 8% for PBEsol, 4% for LDA and 2% for HSE06.", "The free path is searched twice, the second time harder, and the lower sound one is kept. ", "Our DFT code warns that the Berry phases' mesh is coarse, but 2×2×4 k-points changed 7 polarisations by 0.2% at most.", "Another quasi-random arrangement of the dopants changed 12 uniform barriers by 4% on average, and 19 meV per formula unit at most."], "starting_state": {"r²SCAN+rVV10": {"a_A": 3.26, "c_A": 4.984, "c_over_a": 1.529, "mean_u": 0.3946, "least_and_most_buckling_of_a_column_A": [0.33, 0.73], "volume_per_cation_site_A3": 22.94, "by_element": {"Al": {"coordination": 4.0, "bond_A": 1.906, "bader_charge_e": 2.49}, "Sc": {"coordination": 4.0, "bond_A": 2.07, "bader_charge_e": 1.89}, "Be": {"coordination": 3.0, "bond_A": 1.719, "bader_charge_e": 1.73}, "N": {"coordination": 3.8, "bond_A": 1.937, "bader_charge_e": -2.29}, "O": {"coordination": 3.2, "bond_A": 2.013, "bader_charge_e": -1.4}}}, "gap_eV": {"r²SCAN+rVV10": 3.7, "HSE06": 4.57}}, "uniform_reversal": {"by the layered hexagonal structure": {"motion": "Each buckled layer flattens, and buckles the other way.", "barrier_meV_per_formula_unit": {"r²SCAN+rVV10": 87.0, "r²SCAN": 96.4, "PBEsol": 57.6, "LDA": 50.6, "HSE06": 86.2}, "polarisation_uC_per_cm2": {"r²SCAN+rVV10": 109.9, "r²SCAN": 110.7, "PBEsol": 107.9, "LDA": 108.0}, "steepest_slope_as_a_field_there_and_back_MV_per_cm": {"r²SCAN+rVV10": [12.1, 13.0], "r²SCAN": [13.4, 14.2], "PBEsol": [8.7, 9.5], "LDA": [7.9, 8.8]}, "reversed_state's_energy_meV_per_formula_unit": {"r²SCAN+rVV10": 1.2, "r²SCAN": 1.1, "LDA": 1.4}, "r²SCAN+rVV10": {"anions'_mean_travel_against_the_cations_A": 1.055, "effective_charge_of_an_anion_over_that_travel_e": -2.98, "images": {"charge_switched_uC_per_cm2": [0.0, 7.7, 18.2, 33.8, 55.6, 84.5, 114.5, 143.2, 169.4, 188.9, 202.9, 212.5, 219.9], "energy_meV_per_formula_unit": [0.0, 6.0, 22.8, 48.8, 73.4, 82.4, 82.1, 86.5, 75.1, 48.9, 23.4, 7.2, 1.2], "largest_force_left_eV_per_A": 0.03}}, "top": {"r²SCAN+rVV10": {"a_A": 3.401, "c_A": 4.376, "c_over_a": 1.287, "mean_u": 0.5298, "least_and_most_buckling_of_a_column_A": [-0.2, -0.08], "volume_per_cation_site_A3": 21.91, "by_element": {"Al": {"coordination": 4.2, "bond_A": 1.95, "bader_charge_e": 2.51}, "Sc": {"coordination": 4.7, "bond_A": 2.102, "bader_charge_e": 1.88}, "Be": {"coordination": 2.3, "bond_A": 1.715, "bader_charge_e": 1.74}, "N": {"coordination": 4.2, "bond_A": 1.984, "bader_charge_e": -2.3}, "O": {"coordination": 3.9, "bond_A": 2.08, "bader_charge_e": -1.53}}}, "gap_eV": {"r²SCAN+rVV10": 2.03, "HSE06": 2.86}}}}, "lowest_free_path_found": {"search": "PET-MAD relaxed 10 paths, towards 1 reversed state. The one that was kept, by its r²SCAN+rVV10 top, began as the route by the layered hexagonal structure, taken by single columns. It has 19 high summits in PET-MAD, of which r²SCAN+rVV10 refined 1.", "barrier_meV_per_formula_unit": {"r²SCAN+rVV10": 63.9, "r²SCAN": 62.8, "PBEsol": 59.1, "HSE06": 61.7}, "r²SCAN+rVV10": {"barrier_eV_per_cell": 3.07, "barrier_over_the_lowest_uniform_one": 0.73, "columns_at_the_top": {"under a fifth of the way": 7, "on their way": 2, "over four fifths of the way": 15}}, "top": {"r²SCAN+rVV10": {"a_A": 3.288, "c_A": 4.925, "c_over_a": 1.498, "mean_u": 0.5311, "least_and_most_buckling_of_a_column_A": [-0.73, 0.57], "volume_per_cation_site_A3": 23.06, "by_element": {"Al": {"coordination": 3.9, "bond_A": 1.9, "bader_charge_e": 2.5}, "Sc": {"coordination": 4.0, "bond_A": 2.077, "bader_charge_e": 1.89}, "Be": {"coordination": 3.0, "bond_A": 1.705, "bader_charge_e": 1.73}, "N": {"coordination": 3.7, "bond_A": 1.934, "bader_charge_e": -2.29}, "O": {"coordination": 2.9, "bond_A": 1.929, "bader_charge_e": -1.53}}}, "gap_eV": {"r²SCAN+rVV10": 3.15, "HSE06": 3.99}}}, "changes": {"from": "AlN with Sc on 33.3% of the cation sites, stress-free", "the barrier to uniform reversal by the layered hexagonal structure, in meV per formula unit": {"r²SCAN+rVV10": 5.2, "r²SCAN": 5.2, "PBEsol": 4.9, "LDA": 4.6, "HSE06": 5.9, "methods_agree_on_the_sign": "yes"}, "the barrier on the lowest free path found, in meV per formula unit": {"r²SCAN+rVV10": 3.9, "r²SCAN": 4.7, "HSE06": 4.8, "methods_agree_on_the_sign": "too close to tell"}, "the polarisation that reverses by the layered hexagonal structure, in μC/cm²": {"r²SCAN+rVV10": -0.6, "r²SCAN": -0.6, "PBEsol": -0.5, "LDA": -0.6, "methods_agree_on_the_sign": "yes"}}, "r²SCAN+rVV10_structure_at_the_top_by_the_layered_hexagonal_structure": {"cell_A": [[10.202, 0.0, 0.0], [0.0, 11.78, 0.0], [0.0, 0.0, 8.752]], "fractional_positions": {"Al": "0.9981 0.0102 0.9626; 0.1605 0.2492 0.9621; 0.9973 0.1624 0.2168; 0.9947 0.0062 0.4675; 0.1582 0.2462 0.4689; 0.9944 0.1679 0.7141; 0.1566 0.4134 0.7092; 0.1576 0.9236 0.2185; 0.9920 0.5006 0.4690; 0.9925 0.6669 0.7195; 0.1583 0.9207 0.7105; 0.3288 0.1653 0.2155; 0.5023 0.4131 0.2162; 0.5045 0.2470 0.4606; 0.3343 0.4955 0.9618; 0.5063 0.7428 0.9590; 0.5050 0.9157 0.2174; 0.5086 0.7514 0.4717; 0.5088 0.9137 0.7135; 0.8335 0.2484 0.9598; 0.6722 0.1612 0.2269; 0.6713 0.9964 0.4633; 0.8338 0.2456 0.4721; 0.6716 0.1617 0.7064; 0.8342 0.4143 0.7096; 0.6673 0.5006 0.9615; 0.8403 0.9210 0.2231; 0.6703 0.4980 0.4716; 0.8377 0.7508 0.4624; 0.6764 0.6690 0.7082; 0.8367 0.9190 0.7072", "Sc": "0.1660 0.4091 0.2228; 0.9972 0.4969 0.9643; 0.1620 0.7559 0.9676; 0.1522 0.7506 0.4642; 0.3327 0.9948 0.9692; 0.5060 0.2487 0.9791; 0.3365 0.9982 0.4666; 0.3307 0.1688 0.7186; 0.5090 0.4132 0.7211; 0.3363 0.6682 0.2175; 0.3355 0.4929 0.4730; 0.3346 0.6699 0.7178; 0.6723 0.9993 0.9701; 0.8271 0.4078 0.2243; 0.8311 0.7559 0.9687; 0.6707 0.6660 0.2259", "Be": "0.9978 0.7032 0.2004", "N": "0.9983 0.0049 0.2354; 0.1615 0.2347 0.2360; 0.9961 0.1666 0.4857; 0.1492 0.4103 0.4808; 0.9968 0.0050 0.7278; 0.1504 0.2537 0.7288; 0.9969 0.1721 0.9782; 0.1741 0.4100 0.9797; 0.1506 0.7587 0.2255; 0.9844 0.6571 0.4916; 0.1523 0.9265 0.4795; 0.9964 0.4977 0.7257; 0.1528 0.7581 0.7271; 0.9965 0.6656 0.9729; 0.1515 0.9292 0.9839; 0.3360 0.9984 0.2282; 0.5012 0.2455 0.2340; 0.3325 0.1785 0.4763; 0.5147 0.4076 0.4807; 0.3345 0.9871 0.7269; 0.5146 0.2393 0.7312; 0.3211 0.1716 0.9851; 0.5030 0.4254 0.9825; 0.3427 0.4907 0.2310; 0.5038 0.7598 0.2391; 0.3418 0.6717 0.4792; 0.5153 0.9118 0.4836; 0.3214 0.4900 0.7304; 0.5170 0.7522 0.7258; 0.3433 0.6603 0.9753; 0.5043 0.9003 0.9817; 0.6685 0.9974 0.2372; 0.8355 0.2355 0.2409; 0.6677 0.1622 0.4752; 0.8331 0.4123 0.4837; 0.6724 0.9998 0.7232; 0.8303 0.2486 0.7238; 0.6814 0.1695 0.9915; 0.8209 0.4083 0.9778; 0.6569 0.4926 0.2397; 0.8496 0.7591 0.2350; 0.6722 0.6652 0.4820; 0.8363 0.9180 0.4777; 0.6824 0.5072 0.7264; 0.8332 0.7567 0.7235; 0.6609 0.6586 0.9784; 0.8480 0.9269 0.9862", "O": "0.9957 0.5014 0.2404"}}, "run_times": ["one route's r²SCAN+rVV10 relaxations and elastic bands in our DFT code, with starts and steps from PET-MAD (96 atoms): 1,116 s on 8 vCPUs (Intel Xeon).", "a search for paths with PET-MAD, and its r²SCAN+rVV10 saddles in our DFT code, 2 runs (96 atoms): 2,175 to 3,731 s each on 16 vCPUs (AMD EPYC).", "r²SCAN+rVV10 single points in our DFT code, with a search for lower electronic states and Bader charges (96 atoms): 944 s on 8 vCPUs (AMD EPYC).", "the phases, bands and saddle relaxed again in r²SCAN, in our DFT code, with steps from PET-MAD (96 atoms): 548 s on 8 vCPUs (Intel Xeon).", "r²SCAN single points in our DFT code, with a search for lower electronic states (96 atoms): 299 s on 8 vCPUs (Intel Xeon).", "the phases, bands and saddle relaxed again in PBEsol, in our DFT code, with steps from PET-MAD (96 atoms): 378 s on 8 vCPUs (Intel Xeon).", "PBEsol single points in our DFT code, with a search for lower electronic states (96 atoms): 91 s on 8 vCPUs (Intel Xeon).", "the phases, bands and saddle relaxed again in LDA, in our DFT code, with steps from PET-MAD (96 atoms): 268 s on 8 vCPUs (AMD EPYC).", "LDA single points in our DFT code, with a search for lower electronic states (96 atoms): 150 s on 8 vCPUs (Intel Xeon).", "HSE06 single points in our DFT code, with a search for lower electronic states (96 atoms): 803 s on 16 vCPUs (AMD EPYC).", "r²SCAN+rVV10 single points in our DFT code, with a search for lower electronic states and Berry phases (96 atoms): 835 s on 8 vCPUs (Intel Xeon).", "r²SCAN single points in our DFT code, with a search for lower electronic states and Berry phases (96 atoms): 426 s on 8 vCPUs (Intel Xeon).", "PBEsol single points in our DFT code, with a search for lower electronic states and Berry phases (96 atoms): 211 s on 8 vCPUs (Intel Xeon).", "LDA single points in our DFT code, with a search for lower electronic states and Berry phases (96 atoms): 110 s on 8 vCPUs (Intel Xeon)."]}